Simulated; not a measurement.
{"formula": "Ag2MgGeTe4", "space_group": "I-42m", "property": "relaxed structure and formation energy", "method": {"name": "r²SCAN+rVV10", "program": "dft", "known_error": "On compounds with a large volume per atom in our tests, it missed measured formation enthalpies by 0.06 eV per atom and volumes by 1.7% on average. Its competing phases and elements may have used any of our builds. Put on one zero, their energies agreed within 0.13 meV per atom in nine of ten, but about one magnetic run in fifty ended in another state."}, "notes": ["A learned potential took the relaxation's first steps, and DFT finished it. No distortion of lower symmetry was looked for, except any that an order of spins or orbitals brings, so the crystal may be unstable against one.", "The values with spin–orbit coupling rest on a further run, with no atom moved. All the others leave it out.", "The hull is built from a list of measured and predicted phases of these elements, in the same method. Most of those were relaxed by a learned potential and then loosely by DFT, which in a few left the potential's cell as it was.", "In our tests the cohesive energies of 22 transition metals missed by 0.4 eV per atom on average, and a compound carries its elements' errors in proportion.", "The formation energy is relative to fcc Ag, hcp Mg, diamond Ge and trigonal Te.", "Our list of phases has no other structure of this formula, so none was compared.", "Its two gaps alone don't show whether spin–orbit coupling has inverted the bands.", "r²SCAN+rVV10 puts Cu's and Ag's filled d levels too high, so such a compound's gap is typically 0.6 to 1.1 eV too narrow, and can close.", "With spin–orbit coupling a gap in r²SCAN+rVV10 is usually too narrow, unless the bands are inverted, so it needn't be nearer the real one than the gap without."], "caution": "Some of these results are doubtful; see the notes after them.", "structure": {"cell": {"a": 6.314, "c": 12.623}, "sites": [["Ag", "4d", 0, 0.5, 0.25], ["Mg", "2a", 0, 0, 0], ["Ge", "2b", 0, 0, 0.5], ["Te", "8i", 0.2353, 0.2353, 0.3769]], "relaxed_in": "r²SCAN+rVV10", "before_relaxation": {"source": "a calculated one, made by putting other elements into a structure from the Materials Project or the Crystallography Open Database and relaxing it with the learned potential PET-OMat", "space_group": "I-42m", "cell": {"a": 6.381, "c": 12.886}, "sites": [["Ag", "4d", 0, 0.5, 0.25], ["Mg", "2a", 0, 0, 0], ["Ge", "2b", 0, 0, 0.5], ["Te", "8i", 0.2364, 0.2364, 0.3765]]}}, "values": {"formation_energy_eV_per_atom": -0.279, "energy_above_hull_meV_per_atom": 37, "cohesive_energy_eV_per_atom": 3.06, "band_gap_eV": 0.35, "gap_is_direct": true, "least_direct_gap_eV": 0.35, "density_g_per_cm3": 5.43, "volume_Å3_per_atom": 31.45, "magnetic_order": "none", "formation_energy_with_spin_orbit_eV_per_atom": -0.274, "band_gap_with_spin_orbit_eV": 0.16, "least_direct_gap_with_spin_orbit_eV": 0.16, "dimensions_of_bonding": 3, "is_polar": false, "nearest_neighbours_Å": {"Ge–Te": 2.61, "Ag–Te": 2.75, "Mg–Te": 2.83}, "neighbours": {"Ag": "4 Te at 2.75 Å [AgTe₄ tetrahedron]", "Mg": "4 Te at 2.83 Å [MgTe₄ tetrahedron]", "Ge": "4 Te at 2.61 Å [GeTe₄ tetrahedron]", "Te": "1 Ge at 2.61 Å, 2 Ag at 2.75 Å and 1 Mg at 2.83 Å"}, "lowest_mixture_of_other_formulas": [{"formula": "Ag2Te", "space_group": "P2_1/c", "share_of_atoms": 0.375, "formation_energy_eV_per_atom": -0.081, "structure_is_from": "the Materials Project"}, {"formula": "MgTe2", "space_group": "Pa-3", "share_of_atoms": 0.375, "formation_energy_eV_per_atom": -0.716, "structure_is_from": "the Materials Project"}, {"formula": "GeTe", "space_group": "R-3m", "share_of_atoms": 0.25, "formation_energy_eV_per_atom": -0.069, "structure_is_from": "Alexandria"}], "energy_above_that_mixture_meV_per_atom": 37}, "notes_on_the_results": {"notes": ["With a gap as narrow as this crystal's, r²SCAN+rVV10 can put the wrong valley lowest, as it does in Ge.", "Through its 4 Te, Ag shares corners with 4 Ag (Ag–Te–Ag 108°), 4 Mg and 4 Ge. Through its 4 Te, Mg shares corners with 8 Ag and 4 Ge. Through its 4 Te, Ge shares corners with 8 Ag and 4 Mg.", "No moments survive from a start with parallel spins.", "The band gap is direct, at Γ."]}, "run_times": {"relaxation_and_ground_state": ["The learned potential PET-MAD, first guess at the structure, which DFT may not use (8 atoms): 14 s on 4 vCPUs (AMD EPYC).", "r²SCAN+rVV10 single point, 6 runs (8 atoms): from 6 s (75 k-points, light settings) to 24 s (75 k-points, spin-polarised, light settings) on 4 vCPUs, summing to 78 s.", "r²SCAN+rVV10 relaxation (8 atoms, 75 k-points, 5 steps): 60 s on 4 vCPUs (AMD EPYC 7R43).", "r²SCAN+rVV10 single point with band energies, 4 runs (8 atoms, 5×5×5 k-mesh): from 7 s (bands at 11 k-points) to 29 s (bands at 10 k-points) on 4 vCPUs, summing to 76 s.", "r²SCAN+rVV10+SOC single point with band energies, 2 runs (8 atoms, 75 k-points): 26 s (with a search for the band edges over many further k-points) and 34 s (bands at 8 k-points) on 4 vCPUs.", "Together these used 19 vCPU-minutes."]}}